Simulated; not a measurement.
{"formula": "ZrCo12B6", "space_group": "R-3m", "property": "relaxed structure and formation energy", "method": {"name": "r²SCAN", "program": "dft", "known_error": "On magnetic metals in our tests, it missed measured formation enthalpies by 0.08 eV per atom and volumes by 2% on average. Its competing phases and elements may have used any of our builds. Put on one zero, their energies agreed within 0.13 meV per atom in nine of ten, but about one magnetic run in fifty ended in another state."}, "notes": ["A learned potential took the relaxation's first steps, and DFT finished it. No distortion of lower symmetry was looked for, except any that an order of spins or orbitals brings, so the crystal may be unstable against one.", "The hull is built from a list of measured and predicted phases of these elements, in the same method. Most of those were relaxed by a learned potential and then loosely by DFT, which in a few left the potential's cell as it was.", "In our tests the cohesive energies of 22 transition metals missed by 0.4 eV per atom on average, and a compound carries its elements' errors in proportion.", "The states at the Fermi level are averaged over about 0.1 eV.", "A label such as Co1 counts that element's sites, in the structure's order.", "The formation energy is relative to ω-Zr (lower in r²SCAN than its usual form), ferromagnetic fcc Co (lower in r²SCAN than its usual form) and α-rhombohedral B.", "Our list of phases has no other structure of this formula, so none was compared.", "r²SCAN puts the magnetic metals Cr, Fe and Co too low in energy beside many of their compounds, so one that has been made can seem unstable, most of all where that element is among its competing phases. In our tests, the formation energies of CoSb, Co₂P, Zr₂Co, HfCo₂, FeGe, FeSi and Cr₃Si lay about 0.1 to 0.2 eV per atom above measured ones, but those of Pt's alloys with Cr or Fe (CrPt₃, FePt, FePt₃ and Fe₃Pt) lay about as far below.", "r²SCAN can give a metal moments that are too large, or that the real one lacks, and can choose the wrong order."], "values": {"formation_energy_eV_per_atom": -0.198, "energy_above_hull_meV_per_atom": 91, "cohesive_energy_eV_per_atom": 5.44, "band_gap_eV": 0.0, "states_at_fermi_level_per_eV_per_atom": 0.63, "unenhanced_sommerfeld_coefficient_mJ_per_K2_per_mol_of_atoms": 1.49, "density_g_per_cm3": 7.91, "volume_Å3_per_atom": 9.53, "magnetic_order": "ferromagnetic", "kind_of_order_is_decided_in_this_method": true, "net_moment_μB_per_formula_unit": 9.3, "dimensions_of_bonding": 3, "is_polar": false, "nearest_neighbours_Å": {"Co–B": 1.98, "Zr–B": 2.95}, "neighbours": {"Zr": "6 B at 2.95 Å and 18 Co (6 at 2.99 and 12 at 3.19 Å)", "Co1": "4 B (2 at 1.98 and 2 at 2.01 Å), 7 Co at 2.42 to 2.51 Å and 2 Zr at 3.19 Å", "Co2": "4 B (1 at 2.10, 2 at 2.13 and 1 at 2.71 Å), 9 Co at 2.42 to 2.53 Å and 1 Zr at 2.99 Å", "B": "8 Co (7 at 1.98 to 2.13 and 1 at 2.71 Å) and 1 Zr at 2.95 Å"}, "lowest_mixture_of_other_formulas": [{"formula": "CoB", "space_group": "Pnma", "share_of_atoms": 0.421, "formation_energy_eV_per_atom": -0.287, "structure_is_from": "the Materials Project"}, {"formula": "Co", "share_of_atoms": 0.421}, {"formula": "ZrB2", "space_group": "P6/mmm", "share_of_atoms": 0.158, "formation_energy_eV_per_atom": -1.063, "structure_is_from": "the Materials Project"}], "energy_above_that_mixture_meV_per_atom": 91}, "structure": {"cell": {"a": 9.293, "c": 7.266}, "sites": [["Zr", "3a", 0, 0, 0], ["Co", "18g", 0.3685, 0, 0.5], ["Co", "18h", 0.0891, 0.9109, 0.3617], ["B", "18h", 0.1515, 0.8485, 0.6158]], "relaxed_in": "r²SCAN", "before_relaxation": {"source": "a calculated one from the Alexandria database", "space_group": "R-3m", "cell": {"a": 9.341, "c": 7.317}, "sites": [["Zr", "3a", 0, 0, 0], ["Co", "18g", 0.3689, 0, 0.5], ["Co", "18h", 0.0888, 0.9112, 0.3618], ["B", "18h", 0.1504, 0.8496, 0.6151]]}}, "run_times": {"relaxation_and_ground_state": ["The learned potential PET-OMat, first guess at the structure, which DFT may not use (19 atoms): 7 s on 4 vCPUs (AMD EPYC).", "r²SCAN single point, 2 runs (19 atoms): 26 s (7×7×7 k-mesh, light settings) and 30 s (4×4×4 k-mesh, spin-polarised) on 4 vCPUs (Intel Xeon).", "r²SCAN single point, 18 runs (spin-polarised): from 8 s (19 atoms, 7×7×7 k-mesh, light settings) to 5.7 min (76 atoms, 128 k-points, light settings) on 16 vCPUs, summing to 23 min.", "r²SCAN relaxation, 3 runs (spin-polarised): from 22 s (19 atoms, 208 k-points, 6 steps) to 2.2 min (38 atoms, 120 k-points, 5 steps) on 16 vCPUs, summing to 3.5 min.", "r²SCAN single point (19 atoms, 7×7×7 k-mesh, spin-polarised, light settings): 61 s on 16 vCPUs (Intel Xeon).", "r²SCAN relaxation (38 atoms, 120 k-points, spin-polarised, 6 steps): 15 min on 16 vCPUs (AMD EPYC).", "r²SCAN single point with band energies (19 atoms, 640 k-points, bands at 164 k-points, spin-polarised): 79 s on 16 vCPUs (Intel Xeon).", "Together these used 12 vCPU-hours."]}}